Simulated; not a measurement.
{"formula": "LaSi2P6", "space_group": "Cmc2_1", "property": "point defect", "of": {"defect": "O on P's site", "site": ["P", "8b", 0.2053, 0.1233, 0.0386]}, "method": {"name": "r²SCAN supercell at one k-point, searched from several starting structures in PBEsol, corrected for its size, and set against HSE06's band edges", "program": "VASP 6.6.1, with our DFT code for the band edges and the permittivity, and pydefect 0.10.1 for the correction", "known_error": "Twenty donors' levels were 0.15 eV from measured ones on average, but the seven deeper than 0.1 eV were 0.4 off and the worst 1.4; formation energies were 0.5 eV off for Schottky and Frenkel pairs, nearly all in halides, and a like calculation of neutral oxygen vacancies was 0.8 eV off."}, "notes": ["Charges from +1 to −1 were calculated, in a supercell of 72 atoms whose images lie 10.2 Å apart. There, at one mean-value k-point, away from Γ, VASP relaxed 13 defect structures with PBEsol, and then, with r²SCAN, the best at each charge that the defect held. A relaxation stops, often at its first step in the second functional, once it is predicted to gain under 4 meV more in the first or 8 meV in the second, and that gain is counted. One that runs out of steps may have up to 50 meV left. The size correction (after Kumagai and Oba) uses a static permittivity of 13.4 to 15.2 by axis. Of three sites it is on the one that is lowest at a charge of +1, by 0.54 and 2.74 eV in PBEsol. Its other charges were started only there, and on another site its levels may differ. Of the 16 sites that P has, only three were calculated.", "O₂ is taken as no richer than at 1000 K and 1 bar, and all else is at 0 K.", "Only the nearest neighbours are listed, so longer bonds may be left out."], "caution": "Some of these results are doubtful; see the notes after them.", "values": {"host_band_gap_eV": 1.46, "stable_charges": [1, -1], "transition_levels": [{"charges": "+1/-1", "above_valence_band_eV": 1.07, "below_conduction_band_eV": 0.39}], "formation_energy_with_fermi_level_at_valence_band_top_eV": {"+1": 1.19, "-1": 3.33}, "formation_energy_with_fermi_level_in_mid_gap_eV": 1.92, "growth_for_these_energies": {"favours_the_defect": "most", "chemical_potentials_from_elements_at_0_K_eV": {"O": -4.32, "P": -0.1}, "in_equilibrium_with": ["solid LaP₅ from the Materials Project", "solid SiO₂ from the Materials Project", "solid La₂Si₂O₇ from the Materials Project"]}}, "structure": {"cell": {"a": 10.183, "b": 28.373, "c": 10.474}, "sites": [["La", "4a", 0, 0.0413, 0], ["La", "4a", 0, 0.234, 0.4611], ["La", "4a", 0, 0.31, 0.9804], ["La", "4a", 0, 0.4187, 0.575], ["Si", "8b", 0.1608, 0.0807, 0.3981], ["Si", "8b", 0.1707, 0.4336, 0.2164], ["Si", "8b", 0.1712, 0.1785, 0.1899], ["Si", "8b", 0.1772, 0.1649, 0.8569], ["P", "4a", 0, 0.0429, 0.2981], ["P", "4a", 0, 0.0774, 0.7182], ["P", "4a", 0, 0.1554, 0.7239], ["P", "4a", 0, 0.2267, 0.1732], ["P", "4a", 0, 0.3173, 0.6979], ["P", "4a", 0, 0.3455, 0.3666], ["P", "4a", 0, 0.4257, 0.9362], ["P", "4a", 0, 0.4683, 0.113], ["P", "8b", 0.1537, 0.0478, 0.5964], ["P", "8b", 0.1553, 0.3547, 0.223], ["P", "8b", 0.1604, 0.458, 0.8238], ["P", "8b", 0.1653, 0.2669, 0.6898], ["P", "8b", 0.1995, 0.4707, 0.4014], ["P", "8b", 0.2035, 0.156, 0.3953], ["P", "8b", 0.2053, 0.1233, 0.0386], ["P", "8b", 0.2063, 0.2415, 0.8851]], "relaxed_in": "r²SCAN", "starting_structure": "a calculated one from the Materials Project"}, "ground_state": {"method": "r²SCAN", "program": "our DFT code", "energy_above_hull_meV_per_atom": 0, "magnetic_order": "none"}, "notes_on_the_results": {"notes": ["Aligned by the mean electrostatic potential, HSE06's valence-band top lies 0.22 eV below r²SCAN's, and its conduction-band bottom 0.13 eV above r²SCAN's, whose gap is 1.10 eV with the supercell's settings. Unless it is said below, a deep level stays put while those edges move, so its depth changes by that edge's shift.", "The level (+1/−1) takes more than one electron at once (negative U), and there the charge 0 lies 0.33 eV higher by a hydrogen-like estimate.", "At a charge of +1, it has 2 Si at 1.71 Å, where P had 2 Si at 2.26 Å, and lies 0.7 Å off the site. At a charge of −1, it has 1 Si at 1.62 Å, where P had 2 Si at 2.26 Å (of which 1 Si is now 3.21 Å away), and lies 1.2 Å off the site.", "Much of the conduction-band bottom lies on La, whose 4f levels r²SCAN misplaces, so the defect's levels are less sure than usual.", "The remaining notes are on the crystal's structure and ground state.", "At its size, the gap in r²SCAN is typically 20 to 40% too narrow, by our tests, and can be under half the real one."]}, "run_times": {"this_property": ["Our DFT code, r²SCAN single point (72 atoms, 15 k-points): 26 s on 16 vCPUs (AMD EPYC).", "Our DFT code, HSE06 single point with band energies (72 atoms, 6 k-points, bands at 3 k-points): 45 min on 32 vCPUs (AMD EPYC).", "Our DFT code, r²SCAN single point with band energies (72 atoms, 15 k-points, bands at 4 k-points): 34 s on 16 vCPUs (AMD EPYC).", "Our DFT code, r²SCAN DFPT Γ-point phonons, permittivity and Born charges with their ground state (72 atoms, 3×3×3 k-mesh, further k-points of its own for the field's response): 34 min on 16 vCPUs (AMD EPYC).", "pydefect, finite-size charge corrections, 12 runs: 2 to 3 s each on 4 vCPUs, summing to 32 s.", "Its runs, timed or not, include those on the perfect crystal, and any on an element, but not those behind its hull of competing phases."]}}